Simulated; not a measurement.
{"fragment": "SiCl4", "formula": "SiCl4", "covered_by": "PF3*, 5 in the cell, or 4.0 a nm²", "face": "tetragonal MoSi₂(112)", "about": "Part of a network of reactions for the thermal atomic layer deposition of MoSi2 on itself. The slab was cut from the crystal at rev-vdW-DF2's lattice (a = 3.215, c = 7.867 Å), and is 8.3 Å thick, with its lowest 57% of atoms held and Si outermost. In rev-vdW-DF2 it had the lowest surface energy of 19 endings of 9 low-index faces that aren't polar, each in its smallest cell, at chemical potentials midway between those of the film's equilibria with its two neighbouring solids. In rev-vdW-DF2's tests of this slab with Cl, CO and an adatom, a finer k-mesh than the energies' moved an energy of adsorption by up to 0.02 eV (1.8%), a wider cell (where the site was the same) by 0.03 eV (2.3%), and more held layers by 0.09 eV (7.4%), where the percentages are of those energies' mean size. Its outer atoms shift off their symmetric places, in patterns that lie within 0.02 eV a cell of one another. The film is taken to be this form of the crystal, though it may grow in another, or be amorphous.", "method": "Plane-wave PAW DFT in our DFT code. rev-vdW-DF2 made the structures and vibrations, from starts that learned potentials proposed, and r²SCAN+rVV10, optB88-vdW and RPBE are single points on those structures. optB88-vdW is close kin to rev-vdW-DF2, so their agreement shows little. RPBE has no dispersion, so it binds large fragments too weakly, to the slab and to each other. A star marks what is adsorbed. Energies are electronic, with no zero-point energy unless they say so. PET-MAD ran with D3 dispersion. The slab is Mo24Si60, with its lowest 48 atoms held, in a cell of 1.24 nm² by 30 Å, with a dipole correction. Its k-mesh is 2×2 shifted for structures and 3×3 for energies, which are extrapolated from a Gaussian smearing of 0.2 eV. Each energy had a search for lower electronic states. rev-vdW-DF2's also tested for a magnet, and the other methods have spin only where it found one. In a bond or a structure the slab's atoms are marked (s) and the layer's (l), and z is from the slab's highest atom under the layer alone. Atoms count as bonded within 1.22 times the sum of their covalent radii plus 0.1 Å, and hollows of different stacking aren't told apart. Wavenumbers are with the slab held still, so by the reduced mass the stretch of a bond to one of its atoms is too low, by up to about half where that atom is much the lighter. The layer is held still too, so the stretch of a heavy atom's bond to one of its light atoms can be several times too low. The layer's copies are spectators, and whatever the equation names is added to them. Every structure has that same count, which stay whole on the slab but are arranged anew, and its energy is taken against the layer alone, as its own search arranged it, which needn't be the lowest way. What is added can squeeze the spectators into the rest of a small cell, which can cost more than on a wide face at this coverage. Only a metal atom that is added, bare or in a complex, may bond to spectators, and not if one of its ligands is their like. Any other bond to one counts as another species, and so as another step. Whether such a layer would form, or last at a process's temperature, isn't tested here.", "the_layer_alone_in_rev-vdW-DF2": {"copies_by_their_bonds": {"P to 1 Si": 3, "P to 1 Mo and 1 Si": 2}}, "known_errors": ["Against 9 binding energies of H, O and small molecules on Ru, Rh and Ir, derived from measurements, the mean absolute error was 0.33 eV (29% of the mean size) in rev-vdW-DF2, 0.49 (43%) in r²SCAN+rVV10, 0.33 (29%) in optB88-vdW and 0.29 (25%) in RPBE. In rev-vdW-DF2, all of them were too strong. RPBE's error is mostly that of NH₃ and two alkanes, which it binds too weakly or not at all. In rev-vdW-DF2, 7 differences between them of over 0.2 eV (0.61 on average) were 25% off, and 100% had the right sign. So rev-vdW-DF2 missed our pass mark (0.2 eV and 25%, with differences under 50% off and 85% right in sign). Trends between faces are barely tested. No measured case had a halogen, a precursor or a large ligand, or was on Mo or a compound.", "That check is of clean faces. Among spectators only two values were checked, water's binding among O on Ru and CO's barrier to burning among O on Rh (with 0.44 of a layer, against the measured 0.5), and the mean absolute error was 0.18 eV (20% of the mean size) in rev-vdW-DF2, 0.33 (37%) in r²SCAN+rVV10, 0.18 (21%) in optB88-vdW and 0.27 (30%) in RPBE. These are too few for a pass.", "A lower arrangement may exist. A fragment that is no step's reactant has seldom had such a start.", "Of 161 random states and tops on covered faces, a search twice as long from another seed found one lower by over 0.1 eV for 29 (18%), by 1.12 eV at most, and only a higher one for 25. It found one for 1 of the 2 that had none.", "In 14 random cases with no spin in the narrower cells, VASP's r²SCAN+rVV10 gave the saddles' heights over their two ends within 0.008 eV of this program's on average (1.0% of their mean size), and 0.04 eV at worst."], "search": "The learned potential PET-MAD relaxed 56 starts, and then 32 changes to the lowest. The starts brought the free molecule down onto the layer or into a hole in it, or took its poses from the clean face, so a lower form may lie behind a barrier. Some were set aside, as a spectator rose out of contact with the slab (9 starts); a spectator broke up (8 starts); two spectators came within bonding distance (3 starts). Another learned potential relaxed the lowest again. DFT relaxed 6 of the proposed structures.", "reaction": "SiCl4(g) → SiCl4*", "its_energy_eV": {"covered": {"rev-vdW-DF2": -0.33, "r²SCAN+rVV10": -0.36, "optB88-vdW": -0.51, "RPBE": 0.2, "range": "0.71 eV, 203% of their mean size (0.18 eV without RPBE)", "signs": "differ, but only by RPBE's"}, "clean": {"rev-vdW-DF2": -0.41, "r²SCAN+rVV10": -0.42, "optB88-vdW": -0.52, "RPBE": 0.23}}, "rise_from_the_clean_face_eV": {"rev-vdW-DF2": 0.08, "r²SCAN+rVV10": 0.06, "optB88-vdW": 0.01, "RPBE": -0.03, "range": "0.11 eV, of values near zero (0.07 eV without RPBE)", "signs": "too near zero to tell"}, "in_rev-vdW-DF2": {"bonded": "it lies clear of the slab", "bonded_on_the_clean_face": "no bond to the slab", "bonds_to_the_slab_Å": "none, and the nearest contact is 4.03 Å", "own_bonds_Å": {"Cl1–Si2": 2.04, "Si2–Cl3": 2.04, "Si2–Cl4": 2.03, "Si2–Cl5": 2.04}, "bader_charge_e": 0.02, "bader_charges_e": {"Cl1": -0.71, "Si2": 2.87, "Cl3": -0.72, "Cl4": -0.7, "Cl5": -0.71}, "work_function_eV": {"the_layer_alone": 4.84, "with_it": 4.88}, "wavenumbers_cm-1": "9 21 31 31 39 45 141 142 207 208 209 395 580 588 592", "to_the_nearest_spectators_Å": ["Cl1–F(l) 3.25", "Cl1–F(l) 3.27", "Cl5–F(l) 3.29"], "structure_Å": "Cl1 0.00 0.00 3.68; Si2 -0.40 1.37 5.14; Cl3 -0.10 0.50 6.96; Cl4 -2.32 2.02 5.00; Cl5 0.86 2.96 4.93; F(l) -0.97 2.56 1.94; F(l) -2.31 -2.03 2.58; F(l) 3.38 3.17 2.83"}, "doubts": ["Some of these results are doubtful; see the notes after them."], "notes_on_the_results": {"doubts": ["SiCl4*, with the layer, moves an atom of the slab by about 0.9 Å, so it doesn't simply lie on the face as that was cut.", "In rev-vdW-DF2 4 of 6 starts of SiCl4* didn't stay as they were. The lowest of those bonded to a spectator, or changed or pushed off one, 0.06 eV above the given state."]}, "run_times": ["a search for a fragment's layers with the learned potential PET-MAD (112 atoms): 2,084 s on 16 vCPUs (AMD EPYC).", "anneals by molecular dynamics, and relaxations with a learned potential, and not DFT (104 atoms): 115 s on one shared H100.", "relaxations with a learned potential, and not DFT, 2 runs (104 to 109 atoms): 2 to 3 s each on one shared H100.", "rev-vdW-DF2 relaxation of a slab in our DFT code, 11 runs (104 to 109 atoms): 116 to 887 s each on 16 vCPUs (AMD EPYC, Intel Xeon).", "rev-vdW-DF2 single point on a slab in our DFT code, with a search for lower electronic states, 6 runs (104 to 109 atoms): 39 to 449 s each on 16 vCPUs (AMD EPYC, Intel Xeon).", "a search for a fragment's poses with the learned potential PET-MAD (89 atoms): 481 s on 16 vCPUs (AMD EPYC).", "a search for a fragment's poses among spectators with the learned potential PET-MAD (109 atoms): 1,135 s on 16 vCPUs (Intel Xeon).", "r²SCAN+rVV10 single point on a slab in our DFT code, with a search for lower electronic states, 3 runs (104 to 109 atoms): 157 to 544 s each on 16 vCPUs (AMD EPYC, Intel Xeon).", "optB88-vdW single point on a slab in our DFT code, with a search for lower electronic states, 3 runs (104 to 109 atoms): 56 to 127 s each on 16 vCPUs (AMD EPYC, Intel Xeon).", "RPBE single point on a slab in our DFT code, with a search for lower electronic states, 3 runs (104 to 109 atoms): 58 to 144 s each on 16 vCPUs (Intel Xeon).", "rev-vdW-DF2 force constants of an adsorbate by finite differences in our DFT code (109 atoms): 426 s on 16 vCPUs (AMD EPYC)."]}